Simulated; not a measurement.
{"formula": "Cs2SiAs2", "space_group": "Ibam", "property": "infrared spectrum", "method": {"name": "r²SCAN+rVV10, from the harmonic vibrations at Γ and the Born charges, with the response to a field in r²SCAN", "program": "dft", "known_error": "In our tests of r²SCAN on 200 measured infrared and Raman lines of 41 crystals, half of the frequencies were within 1.6% and nine in ten within 7%, soft ones worst, but no intensity was compared with a measurement."}, "notes": ["By symmetry, the optical modes are 4Ag + 5B1g + 3B2g + 3B3g, seen in Raman spectra alone; 2B1u + 4B2u + 4B3u, seen in infrared spectra alone; and 2Au, seen in neither.", "Only a few kinds of bond are examined in naming a mode's motion, so it may also stretch others.", "The lines are at their harmonic, transverse frequencies. Stability away from Γ wasn't calculated. Intensities are areas, averaged over directions and for a mole of the formula as it's written. A relative one has the largest as 100, and is null where symmetry forbids the line. Brackets give the direction of the field that is absorbed. Only the main shares of the kinetic energy are given.", "The remaining notes are on the crystal's structure and ground state.", "The gap in r²SCAN+rVV10 is typically 20 to 30% too narrow, by our tests."], "values": {"infrared_active_lines": 10, "strongest_line_cm-1": 344, "its_intensity_km_per_mol": 794, "total_intensity_km_per_mol": 1070, "highest_polar_longitudinal_frequency_cm-1": 395, "lines": [{"frequency_cm-1": 43, "symmetry": "B1g", "relative_intensity": null, "raman_active": true, "kinetic_energy": "Cs 88%"}, {"frequency_cm-1": 44, "symmetry": "B3u (∥ a)", "relative_intensity": 0, "raman_active": false, "kinetic_energy": "Cs 89%"}, {"frequency_cm-1": 47, "symmetry": "B3g", "relative_intensity": null, "raman_active": true, "kinetic_energy": "Cs 99%"}, {"frequency_cm-1": 48, "symmetry": "Ag", "relative_intensity": null, "raman_active": true, "kinetic_energy": "Cs 86%"}, {"frequency_cm-1": 53, "symmetry": "B2u (∥ b)", "relative_intensity": 0, "raman_active": false, "kinetic_energy": "Cs 84%"}, {"frequency_cm-1": 61, "symmetry": "Au", "relative_intensity": null, "raman_active": false, "kinetic_energy": "Cs 99%"}, {"frequency_cm-1": 62, "symmetry": "B1g", "relative_intensity": null, "raman_active": true, "kinetic_energy": "Cs 80%, As 20%"}, {"frequency_cm-1": 64, "symmetry": "B2g", "relative_intensity": null, "raman_active": true, "kinetic_energy": "Cs 99%"}, {"frequency_cm-1": 71, "symmetry": "B1g", "relative_intensity": null, "raman_active": true, "kinetic_energy": "As 69%, Cs 31%"}, {"frequency_cm-1": 72, "symmetry": "B1u (∥ c)", "relative_intensity": 7, "raman_active": false, "kinetic_energy": "As 49%, Cs 40%"}, {"frequency_cm-1": 73, "symmetry": "Ag", "relative_intensity": null, "raman_active": true, "kinetic_energy": "Cs 92%"}, {"frequency_cm-1": 86, "symmetry": "B3u (∥ a)", "relative_intensity": 8, "raman_active": false, "kinetic_energy": "Cs 49%, As 47%"}, {"frequency_cm-1": 91, "symmetry": "Ag", "relative_intensity": null, "raman_active": true, "kinetic_energy": "As 77%, Cs 23%"}, {"frequency_cm-1": 93, "symmetry": "B2u (∥ b)", "relative_intensity": 7, "raman_active": false, "kinetic_energy": "As 49%, Cs 41%"}, {"frequency_cm-1": 102, "symmetry": "B2u (∥ b)", "relative_intensity": 0, "raman_active": false, "kinetic_energy": "As 84%"}, {"frequency_cm-1": 121, "symmetry": "B3u (∥ a)", "relative_intensity": 0, "raman_active": false, "kinetic_energy": "As 91%"}, {"frequency_cm-1": 137, "symmetry": "B2g", "relative_intensity": null, "raman_active": true, "kinetic_energy": "As 82%, Si 17%"}, {"frequency_cm-1": 138, "symmetry": "B3g", "relative_intensity": null, "raman_active": true, "kinetic_energy": "As 84%, Si 15%"}, {"frequency_cm-1": 187, "symmetry": "B1g", "relative_intensity": null, "raman_active": true, "kinetic_energy": "As 91%"}, {"frequency_cm-1": 193, "symmetry": "Au", "relative_intensity": null, "raman_active": false, "kinetic_energy": "As 99%"}, {"frequency_cm-1": 219, "symmetry": "Ag", "relative_intensity": null, "raman_active": true, "kinetic_energy": "As 100%"}, {"frequency_cm-1": 320, "symmetry": "B2g", "relative_intensity": null, "raman_active": true, "kinetic_energy": "Si 83%, As 17%", "motion": "stretches Si–As"}, {"frequency_cm-1": 322, "symmetry": "B3g", "relative_intensity": null, "raman_active": true, "kinetic_energy": "Si 85%", "motion": "stretches Si–As"}, {"frequency_cm-1": 344, "symmetry": "B1u (∥ c)", "relative_intensity": 100, "raman_active": false, "kinetic_energy": "Si 83%, As 17%", "motion": "stretches Si–As"}, {"frequency_cm-1": 373, "symmetry": "B3u (∥ a)", "relative_intensity": 5, "raman_active": false, "kinetic_energy": "Si 81%, As 19%", "motion": "stretches Si–As"}, {"frequency_cm-1": 392, "symmetry": "B2u (∥ b)", "relative_intensity": 6, "raman_active": false, "kinetic_energy": "Si 81%, As 19%", "motion": "stretches Si–As"}, {"frequency_cm-1": 409, "symmetry": "B1g", "relative_intensity": null, "raman_active": true, "kinetic_energy": "Si 91%", "motion": "stretches Si–As"}]}, "structure": {"cell": {"a": 7.54, "b": 14.451, "c": 6.415}, "sites": [["Cs", "8j", 0.163, 0.3531, 0], ["Si", "4a", 0, 0, 0.25], ["As", "8j", 0.1564, 0.0911, 0]], "relaxed_in": "r²SCAN+rVV10", "starting_structure": "a measured one from the Crystallography Open Database"}, "ground_state": {"method": "r²SCAN+rVV10", "program": "dft", "energy_above_hull_meV_per_atom": 0, "magnetic_order": "none"}, "notes_on_the_results": {"notes": ["The Born charges, as means over directions and each element's atoms, are 1.29 for Cs, 1.72 for Si and −2.15 for As. A line's dipole needn't follow from the mean Born charges, since their principal values run from 0.99 to 1.61 for Cs, from 0.56 to 3.96 for Si and from −3.27 to −1.13 for As."]}, "run_times": {"this_property": ["r²SCAN+rVV10 finite-difference Γ-point phonons with their ground state (10 atoms, 48 k-points): 43 s on 16 vCPUs (AMD EPYC).", "r²SCAN DFPT permittivity and Born charges with their ground state (10 atoms, 48 k-points, further k-points of its own for the field's response): 22 s on 16 vCPUs (AMD EPYC).", "Together these used 17 vCPU-minutes."]}}